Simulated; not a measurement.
{"title": "Selective deposition: the packing of a layer of SiMe₂(NMe₂)₂ [bis(dimethylamino)dimethylsilane] on bare C54-TiSi₂(001)", "series": [{"series": "Selective deposition: a layer of SiMe₂(NMe₂)₂ [bis(dimethylamino)dimethylsilane] on each surface", "what_changes": "the surface"}, {"series": "Selective deposition: a layer of each inhibitor on bare C54-TiSi₂(001)", "what_changes": "the inhibitor"}], "layer": "a layer of SiC₄H₁₂N and C₂H₆N from SiMe₂(NMe₂)₂, held by Si–Si and N–Ti bonds", "equation": "SiMe₂(NMe₂)₂ → SiC₄H₁₂N* + C₂H₆N*", "notation": "A star marks what is bound to the surface. The bonds to the face that are named or listed are only those of each molecule's largest fragment.", "method": {"slab": "The slab was cut from the bulk crystal, with 4 atomic layers. The lowest 2 are held at the bulk's places. For this record DFT relaxed all but the 48 held atoms of the slab's 96 (Ti₃₂Si₆₄), in a periodic cell of 12.55 by 12.62 Å at 98° (1.57 nm²) that is 25 Å high.", "dft": "Plane-wave PAW DFT, with a cutoff of 510 eV (around which the plane waves fade out), a 2×2 mesh of k-points shifted from Γ by 0.5 and 0.5 of a step, Gaussian smearing of 0.2 eV and a dipole correction. Each gas is one molecule in a box, at the same cutoff. Structures were converged on r²SCAN+rVV10's own forces, nearly always to 0.04 eV/Å, and to 0.1 unless a doubt says otherwise, by our optimiser, in which a learned potential only chooses the next point. Each energy is then a single point with a search for lower electronic states, magnetic ones included. The values in optB88-vdW, rev-vdW-DF2 and RPBE are such single points on r²SCAN+rVV10's structures, and not those methods' own minima or saddles. RPBE has no dispersion term, so can put a state that dispersion binds, as it does a large adsorbed molecule, far too high.", "form": "Its form is the product of a first reaction on the clean face: scission of its Si–NMe₂ bond. Our rule on r²SCAN+rVV10's rates picked it as the likeliest to last, of the forms that were calculated.", "search": "Molecules were added one at a time, from 261 starts in all, which the potential PET-MAD (PET-MAD-S 1.6, learned from r²SCAN without spin), with D3(BJ) added, relaxed and ranked. In that search each took the lowest site that was left, and the earlier ones kept theirs, though DFT may have preferred other sites at each coverage. The best were also annealed from 450 K with a second learned potential. At each listed coverage DFT took a few steps from the best few of each search, and relaxed the lowest. A lower packing may exist."}, "known_errors": ["This method's transition states missed our check against measurements: r²SCAN+rVV10 put 18 of 19, mostly of small molecules on silicon and metals, lower against the gas than experiments do, and was off by 0.38 eV on average (76% of their mean size, or 3.7 decades in a rate at 250 °C), and rev-vdW-DF2 by 0.30 eV (59%). A second check judged r²SCAN+rVV10's mean errors by pass marks that we fixed beforehand. Its measurements are mostly of small molecules, and its desorptions mostly of weakly bound ones, near 200 K. The 55 free-energy barriers to desorption from metals were 22% off, mostly too high, which passes, but is no better than guessing one value for all (rev-vdW-DF2 was 30% off, mostly too low, and misses). Without Au and Ag r²SCAN+rVV10's error is 32%, which would miss. The 31 on bare oxides and graphite were 18% off, which passes (rev-vdW-DF2 was 29% off, and misses). The 20 prefactors of desorption were 1.5 decades off, mostly too high, which only just passes, but is no better than guessing one value for all. The 16 free-energy barriers to a first reaction on metals were 26% off, mostly too low, which misses (rev-vdW-DF2 was 26% off, mostly too low, and misses). The 14 free-energy barriers to a layer's decomposition on metals were 51% off, mostly too high, which misses, and is no better than guessing one value for all (rev-vdW-DF2 was 50% off, and misses). The worst was four times too high, in a perfect layer that left its fragments no free site, and 3 more layers gave no value. The 10 chances that a precursor reacts at a collision were 4.2 decades off, too high in 8, which misses, and is no better than guessing one value for all (rev-vdW-DF2 was 4.0 decades off, too high in 8, and misses). About half of those references are our estimates from the dose that saturates a face, whereas the calculation is for its best site. The 12 chances that H₂ or CH₄ reacts at a collision with a metal were 1.6 decades off, too high in 12, which passes (rev-vdW-DF2 was 1.0 decades off, too high in 10, and passes). The 43 full layers' densities were 27% off, which misses. On metals the outcome was right for 42 of 43 molecules that react on heating, and 18 of 27 that leave whole, which misses. Another 5 of its slowest cases hadn't ended. No rate was checked for a precursor of Mo, Ru or Hf, on a native oxide, or for any precursor on a layer.", "Of 30 random early layers that were searched again, twice as hard and from another seed, 28 (nine on conductors) were compared in r²SCAN+rVV10, as the other two had since been given another form. The full layer's count changed in 10 (36%), by one molecule in seven and by two in three, so its density is rough. At the same coverage the mean energy of adding moved by 0.05 eV on average (4% of its mean size), either way. The first molecule's moved by over 0.1 eV in five, and by 0.69 eV (32%) at most.", "This four-layer slab takes a slight (2×1) distortion, which is calculated and not a measured one.", "Every molecule takes one form, that of the first on the clean face, and counts only if it lies about as close to the face as that. Later reactions, such as further bonds to the face or cross-links, are left out, as are the barriers to adding each molecule. The cell holds a whole number of molecules, so the density comes in steps of 0.64 per nm². A real layer has disorder and gaps that so small a cell can't show.", "Energies are electronic ones, extrapolated to no smearing, with no zero-point, thermal or entropy terms and no spin–orbit coupling. They hold for this slab and coverage, and the slab's size wasn't varied for this case.", "These are calculated steps on ideal slabs, and no forecast of whether or where a film grows, even where the methods agree. A rule that we built on such steps called 22 of 50 published cases of selective deposition rightly (44%), where always saying “no selectivity” gets 25.", "The TiSi₂(001) slab isn't in its lowest form. The values here count from the slab as it was prepared, unless they say otherwise. We didn't test whether a state has taken a lower form."], "coverages": {"about": "An energy of adding is the equation's, for each molecule that was added since the row before, and is negative where that is favourable. Heights are those of each molecule's top atom above the clean face's four highest heavy atoms. The hidden share and the widest opening (a circle's diameter) are of the molecules' van der Waals spheres, seen from straight above. The spacing is the mean distance to the nearest molecule's foot. Charges are Bader's, for each molecule's largest fragment. All but the energies are r²SCAN+rVV10's.", "in_order": [{"molecules": 0, "per_nm2": 0.0, "dipole_e_Å": 0.05, "work_function_eV": 3.83}, {"molecules": 1, "per_nm2": 0.6, "energy_of_adding_eV": {"r²SCAN+rVV10": -2.14, "rev-vdW-DF2": -2.14, "optB88-vdW": -2.21, "RPBE": -0.32}, "bonds_to_the_face": {"Si–Si": {"for_each_molecule": 1.0, "mean_Å": 2.36}, "N–Ti": {"for_each_molecule": 1.0, "mean_Å": 2.28}}, "heights_Å": [4.3], "spacing_Å": 12.5, "hidden_share": 0.41, "widest_opening_Å": 7.0, "charge_e": -0.2, "dipole_e_Å": 0.54, "cell's_moment_muB": 1.2, "work_function_eV": 3.25}, {"molecules": 2, "per_nm2": 1.3, "is": "the full layer", "bonds_to_the_face": {"Si–Si": {"for_each_molecule": 1.0, "mean_Å": 2.34}, "N–Ti": {"for_each_molecule": 1.0, "mean_Å": 2.3}}, "heights_Å": [4.3, 4.5], "spacing_Å": 7.6, "hidden_share": 0.8, "widest_opening_Å": 2.4, "charge_e": -0.3, "dipole_e_Å": 0.83, "work_function_eV": 2.92}, {"molecules": 3, "per_nm2": 1.9, "is": "one more than the full layer", "bonds_to_the_face": {"Si–Si": {"for_each_molecule": 1.0, "mean_Å": 2.44}, "N–Ti": {"for_each_molecule": 0.3, "mean_Å": 2.27}, "C–Ti": {"for_each_molecule": 0.7, "mean_Å": 2.59}}, "heights_Å": [4.7, 5.4, 5.5], "spacing_Å": 5.5, "hidden_share": 0.98, "widest_opening_Å": 0.8, "charge_e": -0.24, "dipole_e_Å": 0.79, "work_function_eV": 2.94}]}, "full_layer": {"criterion": "By our own criterion the layer is full once further molecules would each gain over 0.6 eV less than the first, on average. That includes 0.1 eV, as its first molecule lies deeper than in the separate calculation on the clean face. The rest is the least limit that we use.", "molecules": 2, "per_nm2": 1.3, "count_by_each_method_among_the_listed_coverages": {"r²SCAN+rVV10": 2, "rev-vdW-DF2": 2, "optB88-vdW": 2, "RPBE": 2}}, "values": [{"quantity": "the energy of adding the first molecule", "eV": {"r²SCAN+rVV10": -2.14, "rev-vdW-DF2": -2.14, "optB88-vdW": -2.21, "RPBE": -0.32}, "agreement": "The slab's 3 methods with dispersion agree on the sign, and span 0.07 eV, or 3% of r²SCAN+rVV10's value. RPBE, without dispersion, has the same sign as r²SCAN+rVV10."}, {"quantity": "the mean energy of adding a molecule, up to the full layer", "eV": {"r²SCAN+rVV10": -2.09, "rev-vdW-DF2": -2.08, "optB88-vdW": -2.2, "RPBE": -0.1}, "agreement": "The slab's 3 methods with dispersion agree on the sign, and span 0.12 eV, or 6% of r²SCAN+rVV10's value. RPBE, without dispersion, has the same sign as r²SCAN+rVV10."}], "notes": ["On a 3×3 mesh of k-points, r²SCAN+rVV10 moves the first molecule's energy by +0.00 eV (0%).", "On a 3×3 mesh of k-points, r²SCAN+rVV10 moves the full layer's mean energy by +0.01 eV (1%)."], "structure": {"about": "The full layer as r²SCAN+rVV10 relaxed it, in Å, without the hydrogens on carbon. The vacuum lies along +z.", "cell_in_the_plane": [[12.55, 0.0], [-1.76, 12.49]], "molecules": ["Si -1.10 0.80 14.73; C -2.65 1.40 15.63; C -0.52 -0.70 15.71; C -0.24 3.35 15.48; N 0.20 2.10 14.81; C 1.45 1.66 15.46; C 4.18 4.43 15.47; N 5.02 3.63 14.60; C 5.68 2.64 15.42", "Si 3.65 9.06 14.77; C 3.14 10.72 15.51; C 2.83 7.82 15.92; C 6.15 10.01 15.55; N 5.48 8.88 14.86; C 5.95 7.64 15.52; C 8.39 4.90 15.41; N 9.41 5.54 14.59; C 10.28 6.31 15.45"], "atoms_of_the_face_that_they_are_bonded_to": "Ti 0.42 2.33 12.55; Ti 9.42 5.48 12.63; Ti 5.85 8.65 12.59; Ti 4.96 3.87 12.64; Si 11.17 0.17 12.49; Si 3.04 9.10 12.52"}, "run_times": ["search for a layer's packing with the learned potential PET-MAD and D3(BJ), 3 runs (123 to 177 atoms): 417 to 665 s each on 32 vCPUs (AMD EPYC).", "r²SCAN+rVV10 relaxation, with the learned potential PET-MAD choosing the steps, 3 runs (96 to 123 atoms): 38 to 324 s each on 16 vCPUs (AMD EPYC, Intel Xeon).", "r²SCAN+rVV10 single point, with a search for lower electronic states, 8 runs (96 to 177 atoms): 461 to 3,085 s each on 16 vCPUs (AMD EPYC, Intel Xeon).", "anneals by molecular dynamics, and relaxations with a learned potential, and not DFT, 3 runs (123 to 177 atoms): 178 to 247 s each on one shared H100.", "r²SCAN+rVV10 start of a relaxation, with the learned potential PET-MAD choosing the steps, 15 runs (123 to 177 atoms): 97 to 788 s each on 16 vCPUs (AMD EPYC, Intel Xeon).", "r²SCAN+rVV10 relaxation of a molecule in the DFT code, with the learned potential PET-MAD choosing the steps (27 atoms): 38 s on 8 vCPUs (AMD EPYC).", "r²SCAN+rVV10 single point of a molecule in the DFT code, with a search for lower electronic states (27 atoms): 45 s on 8 vCPUs (AMD EPYC).", "search for a layer's weakest molecule with the learned potential PET-MAD and D3(BJ) (150 atoms): 30 s on 16 vCPUs (Intel Xeon).", "rev-vdW-DF2 single point, with a search for lower electronic states, 5 runs (96 to 177 atoms): 181 to 810 s each on 16 vCPUs (AMD EPYC, Intel Xeon).", "optB88-vdW single point, with a search for lower electronic states, 5 runs (96 to 177 atoms): 191 to 1,200 s each on 16 vCPUs (AMD EPYC, Intel Xeon).", "RPBE single point, with a search for lower electronic states, 5 runs (96 to 177 atoms): 239 to 949 s each on 16 vCPUs (AMD EPYC, Intel Xeon).", "rev-vdW-DF2 single point of a molecule in the DFT code, with a search for lower electronic states (27 atoms): 41 s on 8 vCPUs (AMD EPYC).", "optB88-vdW single point of a molecule in the DFT code, with a search for lower electronic states (27 atoms): 44 s on 8 vCPUs (AMD EPYC).", "RPBE single point of a molecule in the DFT code, with a search for lower electronic states (27 atoms): 24 s on 8 vCPUs (AMD EPYC).", "r²SCAN+rVV10 single point, with a search for lower electronic states (123 atoms): 538 s on 32 vCPUs (AMD EPYC)."]}